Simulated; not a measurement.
{"material": "amorphous Ti₁O₁.₂₂N₀.₅₂ on Si", "family": "amorphous insulators on silicon, germanium and other cubic channels", "design": {"channel": "Si", "host": "Ti", "guest": null, "share": 0.2, "nitrogen": 0.3}, "what": "band alignment of amorphous Ti₁O₁.₂₂N₀.₅₂ and Si(001), as the mean of 10 stacks", "method": "A stack is periodic, with two abrupt interfaces on Si(001), and has no native oxide, interlayer or hydrogen. No fixed charge is added. The insulator has just enough extra anions to take the electrons of the faces' cut bonds. The insulator was melted and quenched between the faces by the learned potential PET-MAD, with every mass set to 25 u, under restraints that keep the channel whole, its back bonds free of anions, the anions apart and the film unpolarised. Then r²SCAN relaxed it for up to about eight steps at one k-point, with the channel's inner planes held, and lined up the two sides by the potentials at their atoms. The insulator's edges are medians over 6 cells of the glass alone, which PET-MAD quenched and r²SCAN relaxed. They are from PBE0 with 1/ε∞ of exact exchange, in one snapshot of PET-MAD's zero-point and 300 K vibrations. The channel's edges are HSE06's at r²SCAN's lattice, with the valence edge raised as spin–orbit coupling raises r²SCAN's. The code is our DFT code, but for the channel's lattice and spin–orbit shift and the glass's ε∞, which are VASP's. VASP is version 6.6.1, in our patched build r9 for the channel, and our patched build r10 for the permittivity. Stacks and cells of the glass are tested by their structures, with limits of our own, and those that fail are left out of the means. A stack fails if no chain of bonds leads through its insulator, if it holds a molecule of N₂, or if it partly crystallised. A cell of the glass fails for either of the last two reasons, and also counts as partly crystallised if neighbouring cations' bond-order vectors q₆ overlap by over 0.5 on average. One with a bond between two anions is also run in r²SCAN on 2×2×2 k-points, and fails unless it has a gap of at least 0.5 eV there. Any that fail several tests are counted under only one. The method's own check against measurements was made without these tests. In 1 of the 6 cells of the glass that count, the conduction edge passes over a different number of empty levels in the snapshot than at rest, so its shift with the vibrations is partly a change of level. PET-MAD gives forces in two ways, as the gradient of its energy and by a quicker direct prediction, which needn't agree with it. The glass alone was quenched with the gradient. The stacks, and the glasses in the method's own check against measurements, were quenched with the direct forces. On average, the middles of the stacks' films are 98% as dense as the glass. The optical permittivity is from r²SCAN in VASP.", "check_against_measurements": {"summary": "This method failed its check, against internal photoemission from one group on 12 channels and photoemission from seven groups on silicon. Between channels, a change in the insulator's conduction edge over the channel's valence edge was 0.68 eV off (root mean square), where 0.5 was allowed and predicting no change gives 0.70. A change of insulator was 0.69 eV off for electrons, against 0.64, and 0.87 for holes, against 0.92. Without silica, both were about twice as far off as predicting no change. Against internal photoemission, the conduction edges of insulators other than silica lay 0.5 eV too low on silicon, on average, and 0.5 eV too high on germanium. Barriers for holes were 0.7 eV too high on average, and Al₂O₃'s and HfO₂'s on silicon 0.9 to 2.3 eV too high. Nine of the alloy channels weren't compared, SiGe among them. The channel's gap, which the barrier for electrons subtracts, is unchecked, as are the density, the permittivity and the bonds.", "properties": {}}, "caveats": ["The potential feels no long-range field, and it sets where the ions near the interface end up, and so the interface's dipole. Melting eight pairs again in r²SCAN moved their mean barriers by up to 0.7 eV, and the standard errors leave that out.", "A stack has a gap if r²SCAN gives it over 0.3 eV at its one k-point. The others are averaged in, and the mean is unsound if they are the majority.", "By our own rule, a cell is partly crystallised if its cations' strongest Bragg peak is over half a perfect crystal's. Glassy ones have 0.15 to 0.4 of it, and some lie between.", "The hybrid's gaps of these glasses can miss those of real films by about 2 eV either way. Silica's is 9.9 eV against a measured 8.9 (Afanas'ev and Stesmans, 2000)."], "against_photoemission": "This very pair wasn't compared. In the check's TiO₂ on Si, the barrier for holes is 1.13 eV above one group's measured value. Nitrogen moves the valence edge, and this design may miss by another amount.", "percent_of_stacks_with_a_gap": 0.0, "channel_gap_ev": 1.117, "values": {"electron_barrier_ev": null, "hole_barrier_ev": null, "insulator_gap_ev": 3.138, "density_g_cm3": 3.604, "optical_permittivity": 6.176}, "standard_errors_of_sampling": {"electron_barrier_ev": 0.066, "hole_barrier_ev": 0.058, "insulator_gap_ev": 0.074, "density_g_cm3": 0.023, "optical_permittivity": 0.118}, "standard_deviation_between_stacks_ev": 0.134, "with_the_glass_edges_from": {"r2scan": {"electron_barrier_ev": null, "hole_barrier_ev": null}, "hse06": {"electron_barrier_ev": null, "hole_barrier_ev": null}, "dielectric_dependent_pbe0_at_rest": {"electron_barrier_ev": null, "hole_barrier_ev": null}}, "tests_of_the_structures": {"stacks": {"calculated": 10, "passed": 10}, "cells_of_the_glass": {"calculated": 6, "passed": 6}}, "definitions": "The barrier for holes is the channel's valence edge less the insulator's, and that for electrons is the insulator's conduction edge less the channel's. By our own rule, the glass's valence edge passes over one filled level for every 20 anions, which in oxides usually puts it 0.2 to 0.7 eV under the highest, and with nitrogen can put it further. Its conduction edge passes over up to as many empty levels that are spread over fewer than ten atoms.", "notes_on_the_results": {"why_null": "Most of this design's stacks have no gap, so charge can cross their interfaces and pin the line-up. The mean barriers are left null, as are those of each stack with no gap."}, "run_times": ["r²SCAN and HSE06 on the channel's crystal in our DFT code (8 atoms): 26 s on 16 vCPUs (Intel Xeon).", "melt and quench of the insulator on the channel with PET-MAD, 10 runs (225 atoms): 580 to 1,264 s each on 16 vCPUs (AMD EPYC, Intel Xeon).", "r²SCAN relaxation of the stack in our DFT code, 10 runs (225 atoms): 143 to 339 s each on 16 vCPUs (AMD EPYC, Intel Xeon).", "melt, quench and vibrations of the glass with PET-MAD, on its energy's gradient, 6 runs (107 atoms): 3,206 to 3,387 s each on 4 vCPUs (AMD EPYC).", "r²SCAN relaxation of the glass in our DFT code, 6 runs (107 atoms): 161 to 536 s each on 16 vCPUs (AMD EPYC, Intel Xeon).", "levels of the glass in our DFT code, once with HSE06 and twice with dielectric-dependent PBE0, 6 runs (107 atoms): 303 to 820 s each on 16 vCPUs (AMD EPYC, Intel Xeon)."]}